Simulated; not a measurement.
{"formula": "Ba3Mg2In9", "space_group": "Immm", "property": "relaxed structure and formation energy", "method": {"name": "r²SCAN", "program": "dft", "known_error": "On alloys and other crystals with few anions or none in our tests, it missed measured formation enthalpies by 0.05 eV per atom and volumes by 1.5% on average. Its competing phases and elements may have used any of our builds. Put on one zero, their energies agreed within 0.13 meV per atom in nine of ten, but about one magnetic run in fifty ended in another state."}, "notes": ["A learned potential took the relaxation's first steps, and DFT finished it. No distortion of lower symmetry was looked for, except any that an order of spins or orbitals brings, so the crystal may be unstable against one.", "The hull is built from a list of measured and predicted phases of these elements, in the same method. Most of those were relaxed by a learned potential and then loosely by DFT, which in a few left the potential's cell as it was.", "The states at the Fermi level are averaged over about 0.1 eV.", "A label such as Ba1 counts that element's sites, in the structure's order.", "The formation energy is relative to bcc Ba, hcp Mg and tetragonal In.", "Our list of phases has no other structure of this formula, so none was compared."], "values": {"formation_energy_eV_per_atom": -0.486, "energy_above_hull_meV_per_atom": 33, "cohesive_energy_eV_per_atom": 2.71, "band_gap_eV": 0.0, "states_at_fermi_level_per_eV_per_atom": 0.43, "unenhanced_sommerfeld_coefficient_mJ_per_K2_per_mol_of_atoms": 1.01, "density_g_per_cm3": 6.06, "volume_Å3_per_atom": 29.23, "magnetic_order": "none", "dimensions_of_bonding": 3, "is_polar": false, "nearest_neighbours_Å": {"In–In": 2.98, "Mg–In": 3.03, "Ba–In": 3.56}, "neighbours": {"Ba1": "12 In (4 at 3.75 and 8 at 3.76 Å) and 4 Mg at 4.22 Å", "Ba2": "14 In at 3.56 to 4.00 Å and 2 Mg at 3.62 Å", "Mg": "8 In (2 at 3.03, 2 at 3.26 and 4 at 3.33 Å), 4 Ba (2 at 3.62 and 2 at 4.22 Å) and 1 Mg at 4.13 Å", "In1": "4 In at 3.20 Å, 4 Mg at 3.26 Å and 4 Ba at 3.90 Å [cuboctahedron]", "In2": "4 In (2 at 2.98, 1 at 3.08 and 1 at 3.20 Å), 2 Mg at 3.33 Å and 4 Ba (2 at 3.56, 1 at 3.75 and 1 at 3.86 Å)", "In3": "4 In (3 at 2.98 and 1 at 3.08 Å), 1 Mg at 3.03 Å and 5 Ba (2 at 3.61, 2 at 3.76 and 1 at 4.00 Å)"}, "lowest_mixture_of_other_formulas": [{"formula": "BaMgIn3", "space_group": "I-4m2", "share_of_atoms": 0.714, "formation_energy_eV_per_atom": -0.5, "structure_is_from": "the Materials Project"}, {"formula": "BaIn4", "space_group": "I4/mmm", "share_of_atoms": 0.179, "formation_energy_eV_per_atom": -0.513, "structure_is_from": "the Materials Project"}, {"formula": "BaIn2", "space_group": "Imma", "share_of_atoms": 0.107, "formation_energy_eV_per_atom": -0.655, "structure_is_from": "the Materials Project"}], "energy_above_that_mixture_meV_per_atom": 33}, "structure": {"cell": {"a": 5.041, "b": 10.885, "c": 14.916}, "sites": [["Ba", "2a", 0, 0, 0], ["Ba", "4i", 0, 0, 0.3006], ["Mg", "4h", 0, 0.1895, 0.5], ["In", "2d", 0.5, 0, 0.5], ["In", "8l", 0, 0.2819, 0.144], ["In", "8l", 0, 0.3633, 0.3416]], "relaxed_in": "r²SCAN", "before_relaxation": {"source": "a calculated one from the Alexandria database", "space_group": "Immm", "cell": {"a": 5.019, "b": 11.337, "c": 14.746}, "sites": [["Ba", "2a", 0, 0, 0], ["Ba", "4i", 0, 0, 0.3051], ["Mg", "4h", 0, 0.1961, 0.5], ["In", "2d", 0.5, 0, 0.5], ["In", "8l", 0, 0.2791, 0.1403], ["In", "8l", 0, 0.3661, 0.3397]]}}, "notes_on_the_results": {"notes": ["The relaxed crystal is itself among the listed phases, one from Alexandria.", "No moments survive from a start with parallel spins."]}, "run_times": {"relaxation_and_ground_state": ["The learned potential PET-MAD, first guess at the structure, which DFT may not use (14 atoms): 10 s on 4 vCPUs (Intel Xeon).", "r²SCAN single point, 2 runs (14 atoms): 16 s (96 k-points, light settings) and 17 s (45 k-points, spin-polarised) on 4 vCPUs (AMD EPYC).", "r²SCAN single point, 2 runs (14 atoms): 13 s (96 k-points, spin-polarised, light settings) and 15 s (288 k-points) on 16 vCPUs (AMD EPYC).", "r²SCAN relaxation (14 atoms, 96 k-points, 5 steps): 14 s on 16 vCPUs (AMD EPYC).", "r²SCAN single point with band energies (14 atoms, 135 k-points, bands at 114 k-points): 24 s on 16 vCPUs (AMD EPYC).", "Together these used 20 vCPU-minutes."]}}